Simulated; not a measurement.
{"title": "On CdF₂(111), one Cd atom takes 2 py", "sort": "ligand addition", "process": "A model of a step in thermal atomic layer etching. Materials and reagents are varied systematically, so this pair needn't be a known or workable etch.", "surface": "CdF₂(111). The reacting atom is one of the top Cd atoms, chosen for its low coordination. It starts with 7 F as neighbours, of which no F is terminal.", "notation": "Each energy is that of its equation's right side less the left, so it's negative where energy is released. What isn't in square brackets is a gas. py is pyridine.", "series": [{"series": "On fluorides and fluorinated surfaces, a metal atom takes 2 py", "what_changes": "the surface", "here": "CdF₂(111)"}, {"series": "On the (111) face of a fluorite difluoride, a metal atom takes 2 py", "what_changes": "the compound", "here": "CdF₂"}, {"series": "On CdF₂(111), one Cd atom takes 2 of a neutral base", "what_changes": "the ligand", "here": "py"}, {"series": "On CdF₂(111), one Cd atom takes one py after another", "what_changes": "their number", "here": 2}], "method": {"slab": "The slab was cut from the crystal, at r²SCAN+rVV10's lattice, as a stoichiometric and nonpolar one whose ending the learned potential PET-MAD chose. Both its sides were relaxed in r²SCAN+rVV10 before its lowest atoms were held. For this record DFT relaxed all but the 24 held atoms of the slab's 108 (Cd₃₆F₇₂), in a periodic cell of 13.14 by 13.14 Å at 60° (1.50 nm²) that is 27.5 Å high.", "dft": "Plane-wave PAW DFT in our DFT code, with a cutoff of 570 eV (around which the plane waves fade out), the Γ point alone, Gaussian smearing of 0.02 eV and a dipole correction. Each gas is one molecule in a box, at the same cutoff. Structures were converged on r²SCAN+rVV10's own forces, to 0.03 eV/Å unless a doubt says otherwise, by our optimiser, in which a learned potential only chooses the next point. Each energy is then a single point with a search for lower electronic states, magnetic ones included. The values in HSE06-D3(BJ), rev-vdW-DF2, RPBE and ωB97M-V are such single points on r²SCAN+rVV10's structures, and not those methods' own minima or saddles. RPBE has no dispersion term, so can put a state that dispersion binds, as it does a large adsorbed molecule, far too high.", "search": "Each changed surface was searched with the potential PET-MAD-S 1.6, learned from r²SCAN without spin, with D3(BJ) added, in 144 to 480 relaxations from random starts, short hot dynamics, ligands placed anew and hops of anions. Only forms in which every ligand is whole and bonded to the reacting atom, and no other metal atom has moved by over 1.6 Å, were counted. Those counts include a deeper search, from new starts and with more moves of anions, for the surface without its Cd atom and 2 F. The vacancy was also searched without the limit on moves, which gained 0.1 eV at most. Molecules' shapes and spins were searched with the learned potential OrbMol-v2. DFT relaxed the lowest one or few of each, and its own lowest is given. A lower form may exist.", "crystal": "The bulk crystal is CdF₂ in the space group Fm-3m, relaxed in r²SCAN+rVV10, with a 7×7×7 mesh of k-points."}, "known_errors": ["This sort of step hasn't been checked against measurements on surfaces.", "A search with twice the effort and another seed led DFT to a form of one of the changed surfaces over 0.1 eV lower in 11 of 46 repeated cases (by up to 1.33 eV). Those repeats were made without any deeper search. On halides, slabs with 1.5 to 2.1 times the atoms changed 12 cases' energies by 0.076 eV on average (2.1% of their mean size), and by at most 0.22. VASP, on the same structures and where it found the same total moments, changed 26 cases' energies by 0.035 eV on average (1.3% of their mean size), and by at most 0.18. A finer k-mesh changed 24 cases' energies by 0.007 eV on average (0.2% of their mean size), and by at most 0.08.", "With two or more ligands on the atom, one search alone can miss a far lower form. ", "Molecules and crystals passed our check of the changes between like cases, against measured or tabulated enthalpies, which include the vibrations that these energies lack. r²SCAN+rVV10's mean errors, with their shares of the enthalpies' mean size, were 0.17 eV (5%) for 19 sublimations of halides, 0.10 eV (9%) for 13 gaseous dimers and adducts, 0.31 eV (33%) for 9 gas reactions that each exchange two to four F for Cl (half of it from InF₃ alone) and 0.33 eV (35%) for 4 reactions that form gaseous acetylacetonates. In the first two groups its values mostly lie above the enthalpies. On r²SCAN+rVV10's structures the four shares were 4, 8, 50 and 52% in HSE06-D3(BJ); 11, 10, 39 and 46% in rev-vdW-DF2; 43, 42, 41 and 53% in RPBE; 4, 5, 35 and 24% in ωB97M-V.", "Energies are electronic ones, extrapolated to no smearing, with no zero-point, thermal or entropy terms and no spin–orbit coupling. They hold for this slab and coverage, and the slab's size wasn't varied for this case.", "These are differences between minima. No barrier was calculated, nor any decomposition of the ligands, and each gas is the one written molecule, though some would condense or form larger ones."], "values": [{"quantity": "energy for the atom to leave as its plain halide", "definition": "[the starting surface] → [the surface without its Cd atom and 2 F] + CdF₂", "eV": {"r²SCAN+rVV10": 4.79, "HSE06-D3(BJ)": 4.23, "rev-vdW-DF2": 3.79, "RPBE": 2.42, "ωB97M-V": 4.73}, "agreement": "The 4 methods with dispersion agree on the sign, and span 1.00 eV, or 21% of r²SCAN+rVV10's value. RPBE, without dispersion, has the same sign as r²SCAN+rVV10."}, {"quantity": "energy of the whole removal from this site", "definition": "[the starting surface] + 2 pyridine → [the surface without its Cd atom and 2 F] + CdF₂(py)₂", "eV": {"r²SCAN+rVV10": 2.87, "HSE06-D3(BJ)": 2.43, "rev-vdW-DF2": 2.13, "RPBE": 1.31, "ωB97M-V": 2.86}, "agreement": "The 4 methods with dispersion agree on the sign, and span 0.74 eV, or 26% of r²SCAN+rVV10's value. RPBE, without dispersion, has the same sign as r²SCAN+rVV10."}, {"quantity": "energy of the whole removal from the bulk crystal", "definition": "[one Cd atom's share of the bulk crystal] + 2 pyridine → CdF₂(py)₂", "eV": {"r²SCAN+rVV10": 1.4, "HSE06-D3(BJ)": 1.16, "rev-vdW-DF2": 0.88, "RPBE": 0.41, "ωB97M-V": 1.34}, "agreement": "The 4 methods with dispersion agree on the sign, and span 0.52 eV, or 37% of r²SCAN+rVV10's value. RPBE, without dispersion, has the same sign as r²SCAN+rVV10."}], "notes": ["In 144 relaxations, from the site as it was prepared, the potential found no minimum for the Cd atom with 2 py on it, or for a state on the way to it. Most often a ligand was no longer bonded to the reacting atom. So the values that need it aren't given."], "states": {"about": "All of these are r²SCAN+rVV10's, unless a key names another method. An atom's number is its place in the cell, and a bonded neighbour is any atom within about 1.3 times the sum of the covalent radii. A slab's gap and edges are those of the whole thin slab at its k-points, surface states and underside included, so they aren't the material's own. Where a molecule has no bound empty level, its LUMO is a state of its box. The dipole is the whole cell's, and is positive where its positive end is on top. Numbers differ from state to state. Positions are those of the reacting atom, its ligands and their bonded neighbours, or of the atoms around a vacancy, with the vacuum along +z.", "each": [{"state": "the starting surface", "formula": "Cd₃₆F₇₂", "bonded_neighbours_Å": {"Cd30": "F82 2.32, F85 2.32, F83 2.33, F94 2.33, F49 2.33, F80 2.33, F92 2.33"}, "bonds_that_tie_it_to_the_surface_Å": {"Cd30": [2.32, 2.32, 2.33, 2.33, 2.33, 2.33, 2.33]}, "bader_charges_e": {"Cd30": 1.53}, "gap_eV": {"r²SCAN+rVV10": 3.99, "HSE06-D3(BJ)": 5.39}, "band_edges_from_the_vacuum_eV": {"r²SCAN+rVV10": {"highest_filled": -8.62, "lowest_empty": -4.63}, "HSE06-D3(BJ)": {"highest_filled": -9.58, "lowest_empty": -4.19}}, "dipole_e_Å": 0.01, "positions_Å": "Cd30 3.29 5.69 13.00; F49 1.09 5.69 12.21; F80 3.29 5.69 10.67; F82 4.38 3.79 12.22; F83 4.38 7.59 12.22; F85 2.19 7.59 13.78; F92 2.18 3.79 13.78; F94 5.47 5.69 13.78"}, {"state": "the surface with 1 py on its Cd atom", "formula": "Cd₃₆C₅H₅NF₇₂", "other_starts_relaxed_by_dft_lie_higher_by_eV": [0.0, 0.0], "bonded_neighbours_Å": {"Cd30": "N109 2.30, F82 2.31, F49 2.31, F83 2.33, F80 2.41, F92 2.48, F94 2.52, F85 2.53"}, "bonds_that_tie_it_to_the_surface_Å": {"Cd30": [2.31, 2.31, 2.33, 2.41, 2.48, 2.52, 2.53]}, "ligands'_bonds_to_metal_atoms_Å": ["py: N109–Cd30 2.30"], "rise_from_its_starting_place_Å": 0.14, "bader_charges_e": {"Cd30": 1.48, "N109": -1.28, "sum over the ligands": 0.14}, "gap_eV": {"r²SCAN+rVV10": 3.3, "HSE06-D3(BJ)": 4.13}, "dipole_e_Å": 0.73}, {"state": "pyridine", "formula": "C₅H₅N", "bader_charges_e": {"N1": -1.24}}, {"state": "the surface without its Cd atom and 2 F", "formula": "Cd₃₅F₇₀", "other_starts_relaxed_by_dft_lie_higher_by_eV": [0.18, 0.27], "bonded_neighbours_Å": {"F79": "Cd29 2.22, Cd6 2.25, Cd28 2.25", "F82": "Cd30 2.22, Cd7 2.22, Cd29 2.38", "F48": "Cd24 2.19, Cd23 2.25, Cd6 2.33", "F81": "Cd34 2.19, Cd32 2.25, Cd28 2.33", "F90": "Cd32 2.18, Cd23 2.18", "Cd23": "F90 2.18, F48 2.25, F88 2.33, F73 2.34, F49 2.37, F78 2.39", "Cd32": "F90 2.18, F81 2.25, F93 2.33, F83 2.34, F80 2.37, F78 2.39", "Cd7": "F82 2.22, F44 2.24, F71 2.24, F86 2.27, F45 2.28, F91 2.31"}, "gap_eV": {"r²SCAN+rVV10": 3.49, "HSE06-D3(BJ)": 4.94}, "dipole_e_Å": 0.08, "positions_Å": "Cd7 3.45 9.62 12.95; Cd23 0.04 3.79 13.03; Cd32 3.27 1.93 13.03; F48 0.89 5.75 12.31; F79 3.29 5.69 10.60; F81 4.53 3.65 12.31; F82 4.47 7.74 12.34; F90 1.91 3.31 14.03"}, {"state": "CdF₂(py)₂", "formula": "CdC₁₀H₁₀N₂F₂", "bonded_neighbours_Å": {"Cd1": "F2 2.03, F3 2.04, N4 2.33, N15 2.33"}, "bader_charges_e": {"Cd1": 1.33, "F2": -0.77, "F3": -0.77, "N4": -1.3, "N15": -1.3}, "homo_lumo_gap_eV": {"r²SCAN+rVV10": 3.82, "HSE06-D3(BJ)": 5.1}, "positions_Å": "Cd1 9.57 10.13 10.30; F2 9.00 9.28 12.05; F3 9.81 11.38 8.71; N4 8.71 8.42 8.97; C5 8.67 8.57 7.65; C6 8.11 7.61 6.82; C7 7.57 6.46 7.39; C8 7.60 6.32 8.78; C9 8.19 7.33 9.53; H10 9.10 9.49 7.27; H11 8.10 7.76 5.75; H12 7.12 5.70 6.77; H13 7.19 5.45 9.26; H14 8.24 7.29 10.62; N15 11.82 10.23 10.87; C16 12.25 9.69 12.02; C17 13.58 9.79 12.42; C18 14.47 10.47 11.60; C19 14.01 11.03 10.42; C20 12.67 10.89 10.09; H21 11.50 9.19 12.61; H22 13.89 9.34 13.35; H23 15.51 10.56 11.88; H24 14.68 11.57 9.76; H25 12.24 11.32 9.19"}, {"state": "CdF₂", "formula": "CdF₂", "bonded_neighbours_Å": {"Cd1": "F3 1.92, F2 1.92"}, "bader_charges_e": {"Cd1": 1.34, "F3": -0.67}}]}, "run_times": ["r²SCAN+rVV10 relaxation in our DFT code, with the learned potential PET-MAD choosing the steps, 10 runs (105 to 119 atoms): 30 to 218 s each on 16 vCPUs (AMD EPYC, Intel Xeon).", "r²SCAN+rVV10 single point in our DFT code, with a search for lower electronic states, 10 runs (105 to 119 atoms): 50 to 424 s each on 16 vCPUs (AMD EPYC, Intel Xeon).", "search for low forms with the learned potential PET-MAD and D3(BJ), 6 runs (105 to 119 atoms): 1,107 to 3,679 s each on 16 vCPUs (AMD EPYC, Intel Xeon).", "search for low forms with the learned potential PET-MAD and D3(BJ) (108 atoms): 2,340 s on 32 vCPUs (AMD EPYC).", "rev-vdW-DF2 single point in our DFT code, with a search for lower electronic states, 4 runs (105 to 119 atoms): 38 to 209 s each on 16 vCPUs (AMD EPYC, Intel Xeon).", "RPBE single point in our DFT code, with a search for lower electronic states, 4 runs (105 to 119 atoms): 29 to 45 s each on 16 vCPUs (AMD EPYC).", "HSE06-D3(BJ) single point in our DFT code, with a search for lower electronic states, 3 runs (105 to 108 atoms): 15 to 16 s each on one H200.", "ωB97M-V single point in our DFT code, with a search for lower electronic states, 3 runs (105 to 108 atoms): 32 to 40 s each on one H200.", "HSE06-D3(BJ) single point in our DFT code, with a search for lower electronic states (119 atoms): 18 s on one H100.", "ωB97M-V single point in our DFT code, with a search for lower electronic states (119 atoms): 39 s on one H100.", "search for a molecule's low forms with the learned potential OrbMol-v2, 3 runs (3 to 25 atoms): 15 to 63 s each on 8 vCPUs (AMD EPYC, Intel Xeon).", "r²SCAN+rVV10 relaxation of a molecule in our DFT code, with the learned potential OrbMol-v2 choosing the steps, 3 runs (3 to 25 atoms): 15 to 208 s each on 16 vCPUs (AMD EPYC).", "r²SCAN+rVV10 single point of a molecule in our DFT code, with a search for lower electronic states, 2 runs (3 to 11 atoms): 35 to 74 s each on 8 vCPUs (AMD EPYC).", "rev-vdW-DF2 single point of a molecule in our DFT code, with a search for lower electronic states, 2 runs (3 to 11 atoms): 21 to 30 s each on 8 vCPUs (AMD EPYC).", "RPBE single point of a molecule in our DFT code, with a search for lower electronic states, 2 runs (3 to 11 atoms): 9 to 16 s each on 8 vCPUs (AMD EPYC).", "HSE06-D3(BJ) single point of a molecule in our DFT code, with a search for lower electronic states, 2 runs (3 to 11 atoms): 26 to 37 s each on 8 vCPUs (AMD EPYC).", "ωB97M-V single point of a molecule in our DFT code, with a search for lower electronic states, 2 runs (3 to 11 atoms): 61 to 92 s each on 8 vCPUs (AMD EPYC).", "r²SCAN+rVV10 single point of a molecule in our DFT code, with a search for lower electronic states (25 atoms): 134 s on 16 vCPUs (Intel Xeon 6975P-C).", "rev-vdW-DF2 single point of a molecule in our DFT code, with a search for lower electronic states (25 atoms): 88 s on 16 vCPUs (Intel Xeon).", "RPBE single point of a molecule in our DFT code, with a search for lower electronic states (25 atoms): 21 s on 16 vCPUs (AMD EPYC).", "HSE06-D3(BJ) single point of a molecule in our DFT code, with a search for lower electronic states (25 atoms): 15 s on one H100.", "ωB97M-V single point of a molecule in our DFT code, with a search for lower electronic states (25 atoms): 31 s on one H100.", "r²SCAN+rVV10 single point of the bulk crystal in our DFT code, with a search for lower electronic states (3 atoms): 3 s on 16 vCPUs (AMD EPYC).", "rev-vdW-DF2 single point of the bulk crystal in our DFT code, with a search for lower electronic states (3 atoms): 5 s on 16 vCPUs (AMD EPYC).", "RPBE single point of the bulk crystal in our DFT code, with a search for lower electronic states (3 atoms): 4 s on 16 vCPUs (AMD EPYC).", "HSE06-D3(BJ) single point of the bulk crystal in our DFT code, with a search for lower electronic states (3 atoms): 40 s on 16 vCPUs (AMD EPYC).", "ωB97M-V single point of the bulk crystal in our DFT code, with a search for lower electronic states (3 atoms): 17 s on one H200."]}